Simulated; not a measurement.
{"formula": "C10H10CoF6O5", "space_group": "P-1", "property": "relaxed structure and formation energy", "method": {"name": "r²SCAN+rVV10", "program": "dft", "known_error": "On molecular and organic crystals with hydrogen in our tests, none with a Hubbard U, it put 14 formation energies 0.1 eV per atom below their measured enthalpies, and made volumes 5% too small, on average. Its competing phases and elements may have used any of our builds. Put on one zero, their energies agreed within 0.13 meV per atom in nine of ten, but about one magnetic run in fifty ended in another state."}, "notes": ["The hull is built from a list of measured and predicted phases of these elements, in the same method. Most of those were relaxed by a learned potential and then loosely by DFT, which in a few left the potential's cell as it was.", "In our tests the cohesive energies of 22 transition metals missed by 0.4 eV per atom on average, and a compound carries its elements' errors in proportion.", "The formation energy leaves out zero-point energy, which matters with so much hydrogen.", "The cohesive energy is relative to free atoms, and not to free molecules.", "An organic compound can lie far above the hull and still keep, since its bonds change only over high barriers.", "The groups are judged by their atoms' distances, and leave out bonds to metals.", "A label such as H1 counts that element's sites, in the structure's order.", "Our list of phases has no other structure of this formula, so none was compared.", "Without a U, the gap in r²SCAN+rVV10 of a compound with moments on an open d shell can be several times too narrow.", "r²SCAN+rVV10 can choose the wrong magnetic order, or give one to a crystal that really has none."], "caution": "Some of these results are doubtful; see the notes after them.", "structure": {"cell": {"a": 7.475, "b": 9.386, "c": 9.277, "alpha": 94.72, "beta": 91.36, "gamma": 93.31}, "sites": [["Co", "2i", 0.1931, 0.0662, 0.0478], ["H", "2i", 0.0781, 0.837, 0.4422], ["H", "2i", 0.1192, 0.0163, 0.3978], ["H", "2i", 0.1919, 0.2612, 0.6363], ["H", "2i", 0.2252, 0.879, 0.3013], ["H", "2i", 0.2024, 0.7954, 0.954], ["H", "2i", 0.3236, 0.4261, 0.3723], ["H", "2i", 0.4054, 0.8375, 0.0129], ["H", "2i", 0.3859, 0.6959, 0.2277], ["H", "2i", 0.4458, 0.3997, 0.69], ["H", "2i", 0.4978, 0.5666, 0.1229], ["C", "2i", 0.0284, 0.4761, 0.2272], ["C", "2i", 0.0497, 0.1127, 0.7561], ["C", "2i", 0.1008, 0.9046, 0.3539], ["C", "2i", 0.1327, 0.3397, 0.2095], ["C", "2i", 0.1969, 0.2056, 0.7336], ["C", "2i", 0.287, 0.3352, 0.2963], ["C", "2i", 0.3473, 0.2384, 0.8256], ["C", "2i", 0.3958, 0.2182, 0.2895], ["C", "2i", 0.4375, 0.7731, 0.6093], ["C", "2i", 0.4845, 0.3505, 0.7871], ["O", "2i", 0.0327, 0.0409, 0.8677], ["O", "2i", 0.0695, 0.2486, 0.1119], ["O", "2i", 0.2791, 0.8627, 0.0154], ["O", "2i", 0.3722, 0.101, 0.2151], ["O", "2i", 0.377, 0.1812, 0.9434], ["F", "2i", 0.049, 0.5437, 0.3603], ["F", "2i", 0.0859, 0.5685, 0.1324], ["F", "2i", 0.1475, 0.5537, 0.7995], ["F", "2i", 0.2967, 0.8257, 0.6776], ["F", "2i", 0.3879, 0.6382, 0.5556], ["F", "2i", 0.4699, 0.8506, 0.4963]], "relaxed_in": "r²SCAN+rVV10", "before_relaxation": {"source": "a measured one from the Crystallography Open Database", "space_group": "P-1", "cell": {"a": 7.563, "b": 9.541, "c": 9.716, "alpha": 94.86, "beta": 92.79, "gamma": 93.62}, "sites": [["Co", "2i", 0.1924, 0.068, 0.0498], ["H", "2i", 0.0674, 0.8513, 0.4196], ["H", "2i", 0.1091, 0.0083, 0.378], ["H", "2i", 0.196, 0.2434, 0.6621], ["H", "2i", 0.2079, 0.8804, 0.3057], ["H", "2i", 0.214, 0.812, 0.962], ["H", "2i", 0.3165, 0.4122, 0.3634], ["H", "2i", 0.393, 0.857, 0.006], ["H", "2i", 0.4047, 0.7014, 0.217], ["H", "2i", 0.4443, 0.3858, 0.7157], ["H", "2i", 0.4928, 0.5805, 0.1246], ["C", "2i", 0.0245, 0.4664, 0.2323], ["C", "2i", 0.0496, 0.1142, 0.7678], ["C", "2i", 0.0963, 0.9084, 0.3435], ["C", "2i", 0.1302, 0.3346, 0.2153], ["C", "2i", 0.1962, 0.2021, 0.7477], ["C", "2i", 0.2836, 0.3329, 0.2993], ["C", "2i", 0.3458, 0.2382, 0.8383], ["C", "2i", 0.392, 0.2188, 0.2936], ["C", "2i", 0.4457, 0.7731, 0.6066], ["C", "2i", 0.4853, 0.3448, 0.7998], ["O", "2i", 0.0264, 0.0478, 0.8757], ["O", "2i", 0.0665, 0.2433, 0.1216], ["O", "2i", 0.2844, 0.8726, 0.0039], ["O", "2i", 0.3727, 0.1059, 0.2171], ["O", "2i", 0.3733, 0.1857, 0.9531], ["F", "2i", 0.0423, 0.532, 0.3555], ["F", "2i", 0.0781, 0.5585, 0.1446], ["F", "2i", 0.1465, 0.5621, 0.8], ["F", "2i", 0.3047, 0.8214, 0.6658], ["F", "2i", 0.3969, 0.6407, 0.5515], ["F", "2i", 0.4784, 0.8488, 0.5015]]}}, "values": {"formation_energy_eV_per_atom": -0.829, "energy_above_hull_meV_per_atom": 258, "cohesive_energy_eV_per_atom": 4.74, "band_gap_eV": 1.65, "gap_is_direct": true, "least_direct_gap_eV": 1.65, "density_g_per_cm3": 1.97, "volume_Å3_per_atom": 10.12, "magnetic_order": "antiferromagnetic", "kind_of_order_is_decided_in_this_method": true, "net_moment_μB_per_formula_unit": 0.0, "covalent_groups_of_non_metals_per_formula_unit": {"C5H7O2": 1, "H2O": 1, "C5HF6O2": 1}, "dimensions_of_bonding": 0, "is_polar": false, "nearest_neighbours_Å": {"H–O": 0.97, "H–C": 1.08, "C–O": 1.25, "C–F": 1.34, "Co–O": 2.01}, "neighbours": {"Co": "6 O at 2.01 to 2.11 Å [CoO₆ octahedron, angles 81 to 105°]", "H1, H2, H3, H4, H6, H8, H9 and H10": "1 C at 1.08 to 1.09 Å", "H5": "1 O at 0.97 Å, facing 1 O at 2.12 Å (O–H···O 141°)", "H7": "1 O at 0.99 Å, facing 1 O at 1.69 Å (O–H···O 164°)", "C1 and C9": "3 F at 1.34 to 1.35 Å and 1 C at 1.54 Å", "C2, C4, C7 and C8": "1 O at 1.25 to 1.29 Å and 2 C at 1.39 to 1.54 Å", "C3 and C10": "3 H at 1.09 Å and 1 C at 1.49 to 1.50 Å", "C5 and C6": "1 H at 1.08 Å and 2 C at 1.39 to 1.40 Å (C–C–C 123 to 127°)", "O1": "1 C at 1.29 Å and 2 Co at 2.02 and 2.11 Å", "O2, O4 and O5": "1 C at 1.25 to 1.28 Å and 1 Co at 2.01 to 2.04 Å (C–O–Co 123 to 125°)", "O3": "2 H at 0.97 and 0.99 Å (112° apart) and 1 Co at 2.05 Å", "F1, F2, F3, F4, F5 and F6": "1 C at 1.34 to 1.35 Å"}, "shortest_distances_of_other_pairs_Å": {"Co–Co": 3.15}, "lowest_mixture_of_other_formulas": [{"formula": "(H3O)F", "space_group": "Pnma", "share_of_atoms": 0.312, "formation_energy_eV_per_atom": -1.363, "structure_is_from": "the Materials Project"}, {"formula": "C", "share_of_atoms": 0.281}, {"formula": "(H3O)(HF)F", "space_group": "P2_1/c", "share_of_atoms": 0.219, "formation_energy_eV_per_atom": -1.46, "structure_is_from": "the Materials Project"}, {"formula": "CO2", "space_group": "Pa-3", "share_of_atoms": 0.094, "formation_energy_eV_per_atom": -1.384, "structure_is_from": "the Materials Project"}, {"formula": "CoF2", "space_group": "P4_2/mnm", "share_of_atoms": 0.094, "formation_energy_eV_per_atom": -2.26, "structure_is_from": "the Materials Project"}], "energy_above_that_mixture_meV_per_atom": 258}, "measured": ["Measured at 100 K: a = 7.563 Å, b = 9.541 Å, c = 9.716 Å, α = 94.86°, β = 92.79° and γ = 93.62° (Hunter et al., Acta Crystallographica E, 2009; COD 2223922). The relaxed volume is 7.0% smaller. In the measured cell, the relaxed fractional coordinates put every atom but H within 0.17 Å of its measured place, and every H within 0.32 Å. A measured place of H is often rough, above all where it was found with X-rays, which hardly see H and put it too near the atom that it is bonded to."], "notes_on_the_results": {"notes": ["DFT reaches this structure both by itself and after a learned potential has taken the relaxation's first steps. No distortion of lower symmetry was looked for, except any that an order of spins or orbitals brings, so the crystal may be unstable against one.", "Some of its opposed spins lie within one molecule or ion, so they may only be paired there, with no long-range order.", "Its volume ends 7% smaller than in the measured structure from which it began. The calculation leaves out thermal and zero-point expansion.", "Through its 6 O, Co shares an edge with 1 Co. That count leaves out C and F.", "The strongest bonds, judged by their lengths, form separate Co₂H₂₀C₂₀O₁₀F₁₂ groups, and the shortest contact between those is H–O at 1.69 Å. Between atoms other than H it is O–O at 2.65 Å.", "The formation energy is relative to ferromagnetic fcc Co (lower in r²SCAN+rVV10 than its usual form), H₂ molecules, graphite, O₂ molecules and F₂ molecules.", "The band gap is direct, at the zone-boundary point k = (0.5, 0, −0.5). The valence bands are as high at the zone-boundary point k = (0.5, −0.5, 0.5), to within 0.01 eV. Here k is in the reciprocal axes of the conventional cell."]}, "run_times": {"relaxation_and_ground_state": ["The learned potential PET-OMat, first guess at the structure, which DFT may not use (64 atoms): 58 s on 4 vCPUs (AMD EPYC).", "r²SCAN+rVV10 single point, 25 runs: from 10 s (64 atoms, 12 k-points, light settings) to 48 s (64 atoms, 12 k-points, spin-polarised) on 16 vCPUs, summing to 10 min.", "r²SCAN+rVV10 relaxation, 5 runs (64 atoms, spin-polarised): from 34 s (16 k-points, 2 steps) to 4.0 min (60 k-points, 8 steps) on 16 vCPUs (Intel Xeon), summing to 9.2 min.", "r²SCAN+rVV10 single point with band energies, 2 runs (64 atoms, 60 k-points, spin-polarised): 1.9 min (bands at 96 k-points) and 4.5 min (bands at 52 k-points) on 16 vCPUs.", "Together these used 6.9 vCPU-hours."]}}